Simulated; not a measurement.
{"formula": "Pb2MnWO6", "space_group": "Fm-3m", "property": "Bader charges", "method": {"name": "r²SCAN+U (U = 1.7 eV on Mn and 3 eV on W), with Bader's analysis of the density", "program": "our DFT code", "known_error": "In our tests on over 100 crystals, our DFT code's and VASP's mean charges of an element differed by 0.01 e in the median, and by about 0.3 e at most, in perchlorates, where our DFT code's match a calculation with all the electrons."}, "notes": ["A Bader charge is not an oxidation state: in a salt it's usually smaller, and in an alloy it also counts how the atoms share the space.", "Our own script averages the atoms' charges, and gives any maximum of the density on a bond between two like atoms of a non-metal or metalloid to those atoms.", "The values leave out spin–orbit coupling.", "The remaining notes are on the crystal's structure and ground state.", "A real form can lie above another if it is made at high pressure or temperature. DFT can also misrank two forms, as r²SCAN puts rutile above anatase, and hcp Co above bcc.", "In our tests on oxides, the gap in r²SCAN with a U missed measured ones by 0.5 eV on average, and was about as often too wide as too narrow.", "With spin–orbit coupling a gap in r²SCAN+U is usually too narrow, so it needn't be nearer the real one than the gap without.", "r²SCAN+U can choose the wrong magnetic order, or give one to a crystal that really has none."], "caution": "The crystal's structure or ground state is in some doubt; see the notes after the results.", "structure": {"cell": {"a": 8.101}, "sites": [["Pb", "8c", 0.25, 0.25, 0.25], ["Mn", "4a", 0, 0, 0], ["W", "4b", 0.5, 0.5, 0.5], ["O", "24e", 0.2633, 0, 0]], "relaxed_in": "r²SCAN+U (U = 1.7 eV on Mn and 3 eV on W)", "starting_structure": "a calculated one from the Materials Project"}, "values": {"mean_charges_e": {"Pb": 1.47, "Mn": 1.58, "W": 3.19, "O": -1.28}, "mean_basin_volumes_Å3": {"Pb": 20.1, "Mn": 9.0, "W": 8.2, "O": 12.6}}, "ground_state": {"method": "r²SCAN+U", "program": "our DFT code", "energy_above_hull_meV_per_atom": 44, "magnetic_order": "antiferromagnetic"}, "notes_on_the_results": {"notes": ["The remaining notes are on the crystal's structure and ground state.", "The crystal lies 44 meV per atom above another structure of this formula, one from the Materials Project in space group Pnma."]}, "run_times": {"this_property": ["Our DFT code, r²SCAN+U single point with Bader charges (20 atoms, 256 k-points, spin-polarised): 35 s on 16 vCPUs (AMD EPYC)."]}}